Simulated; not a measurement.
{"formula": "Pt3Zn8", "space_group": "C2/m", "property": "plasma frequency and Fermi velocity", "method": {"name": "r²SCAN", "program": "The DFT code and BoltzTraP2 26.3.1", "known_error": "In our tests on 28 metals, its plasma frequencies missed the measured ones by 13% in the median and were mostly too high, most of all in the magnets Fe and FeSn, at 1.7 and 2.6 times the measured."}, "notes": ["BoltzTraP2 interpolated the bands from 2717 irreducible k-points. The sums over the Fermi surface are at 300 K, without spin–orbit coupling. The plasma frequency is Drude's, unscreened. All electrons are taken to have one mean free path λ, which isn't calculated. Correlations that make electrons heavier are left out."], "values": {"plasma_frequency_eV": 5.87, "rms_fermi_velocity_1e5_m_per_s": 9.06, "resistivity_times_mean_free_path_1e-16_ohm_m2": 13.5, "lowest_plasma_frequency_eV": 4.64, "highest_plasma_frequency_eV": 6.46, "resistivity_times_mean_free_path_along_best_axis_1e-16_ohm_m2": 11.2, "resistivity_times_mean_free_path_along_worst_axis_1e-16_ohm_m2": 20.0}, "structure": {"cell": {"a": 8.779, "b": 3.748, "c": 9.576, "beta": 102.42}, "sites": [["Pt", "2a", 0, 0, 0], ["Pt", "4i", 0.1045, 0, 0.6448], ["Zn", "4i", 0.1762, 0, 0.2736], ["Zn", "4i", 0.2738, 0, 0.9101], ["Zn", "4i", 0.3708, 0, 0.545], ["Zn", "4i", 0.4535, 0, 0.1801]], "relaxed_in": "r²SCAN", "starting_structure": "a calculated one from the Alexandria database"}, "ground_state": {"method": "r²SCAN", "program": "dft", "energy_above_hull_meV_per_atom": 3, "magnetic_order": "none"}, "notes_on_the_results": {"notes": ["The plasma frequency is 6.46 eV along b, 6.33 at 4° from [10−1] and 4.64 at 10° from [101], with a root mean square of 5.87. On their own k-mesh, these sums have 0.22 states per eV and atom at the Fermi level.", "The resistivity times λ is 11.2 × 10⁻¹⁶ Ω m² along b, 12.1 at 5° from [10−1] and 20.0 at 10° from [101], with a harmonic mean of 13.5."]}, "run_times": {"this_property": ["r²SCAN single point with band energies, 8 runs (11 atoms, 300 k-points): from 15 s (bands at 148 k-points) to 36 s (bands at 1,358 k-points) on 16 vCPUs (AMD EPYC), summing to 3.3 min.", "BoltzTraP2, band interpolation and Boltzmann transport, 4 runs (11 atoms, 6 bands): from 13 s (148 irreducible k-points) to 41 s (2,717 irreducible k-points) on 4 vCPUs (Intel Xeon), summing to 81 s.", "Together these used 58 vCPU-minutes."]}}